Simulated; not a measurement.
{"formula": "Y2Ir3Si", "space_group": "R-3m", "property": "Mössbauer parameters", "of": {"nucleus": "193Ir"}, "method": {"name": "r²SCAN", "program": "dft", "known_error": "These runs use's own PAW data, which differ from the ground state's."}, "notes": ["Spin–orbit coupling is left out, which can move the gradients at and beside Ir. In our tests it moved some heavy elements' by next to nothing, and Bi's in Bi₂Se₃ by over half.", "Where the asymmetry is near 1, the signs and Vzz's axis say little."], "caution": "The crystal's structure or ground state is in some doubt; see the notes after the results.", "structure": {"cell": {"a": 5.536, "c": 11.758}, "sites": [["Y", "6c", 0, 0, 0.374], ["Ir", "9d", 0.5, 0, 0.5], ["Si", "3a", 0, 0, 0]], "relaxed_in": "r²SCAN", "starting_structure": "a calculated one, made by putting other elements into a structure from the Materials Project or the Crystallography Open Database and relaxing it with the learned potential PET-OMat"}, "values": {"sites": {"Ir": {"isomer_shift_mm_per_s": 0.59, "quadrupole_splitting_mm_per_s": 4.03, "Vzz_1e21_V_per_m2": 23.2, "asymmetry": 0.89, "Vzz_axis": "along c"}}}, "ground_state": {"method": "r²SCAN", "program": "dft", "energy_above_hull_meV_per_atom": 22, "magnetic_order": "none"}, "notes_on_the_results": {"notes": ["The parameters are for atoms at rest. Velocities are for the γ ray of 73 keV. The splitting has the sign of eQVzz, for the ground level's tabulated quadrupole moment Q of +751 mb (Stone, IAEA, INDC(NDS)-0833, 2021).", "By Löwdin's projections in the DFT code, Ir's d orbitals hold 8.08 electrons, and dxy + dx²−y² − (dxz + dyz)/2 − dz² is −0.11, with z along the axis of Vzz. These counts move charge from anions to cations, so they compare only between sites with like neighbours, and to about 0.03 electron. A positive imbalance makes Vzz more positive, but uneven p orbitals, which aren't counted, often outweigh it.", "The isomer shift is against Ir metal, from the density at the nucleus by a straight line that is fitted to the measured shifts of 7 sites. So few sites make the known error itself unsure, and five of them are complex ions, which we calculated in salts of our own choice.", "The remaining notes are on the crystal's structure and ground state.", "Learned potentials relaxed some other structures of this formula and put them higher, and DFT didn't calculate them, so one may still be lower."]}, "run_times": {"this_property": ["r²SCAN single point with electric field gradients (6 atoms, 16×16×16 k-mesh): 88 s on 4 vCPUs (Intel Xeon).", "r²SCAN single point with electric field gradients on a coarser k-mesh as a check (6 atoms, 13×13×13 k-mesh): 18 s on 4 vCPUs (Intel Xeon).", "r²SCAN single point (6 atoms, 10×10×10 k-mesh): 15 s on 4 vCPUs (AMD EPYC).", "Together these used 8.1 vCPU-minutes."]}}